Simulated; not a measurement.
{"series": "Guests making the same hops into vacancies of amorphous Hf₄₁Si₁₁N₄₈: hop 3, between sites of Hf", "what_changes": "the guest", "about": "These values are gathered from the members' own records, and the series may have further members that aren't given here. A pair of members is compared in the methods that have both. The methods disagree on it if two put it in opposite orders, each by more than any stated margin, and it's otherwise too close to tell if one is within that margin. Signs are counted likewise. A percentage is null where the mean size is within the margin. Agreement between methods doesn't show that they're right.", "quantities": [{"quantity": "the energy of putting the guest on that site, against both elements, in eV", "methods_and_checks": ["Plane-wave PAW DFT, on paths that a learned potential proposed, in cells of 100 to 120 atoms that learned potentials quenched. The other methods are single points on them, and PBEsol's and RPBE's are scaled to their own volumes. This sort of host hasn't been checked. In metallic glasses, changes between guests in the main method's mean activation over the host's own atom missed those in measured activation energies of diffusion by 105% of their size. Sites differ, and one guest's barriers in one host scatter by a median 60% of their mean."], "members": [{"member": "Li", "r²SCAN": 1.44, "PBEsol": 1.69, "RPBE": 1.14}, {"member": "Be", "note": "With no vacancy beside it, the guest slid 1.1 Å off the site.", "r²SCAN": 1.99, "PBEsol": 2.15, "RPBE": 1.61}, {"member": "B", "r²SCAN": 3.28, "PBEsol": 3.11, "RPBE": 2.69}, {"member": "Na", "r²SCAN": 1.95, "PBEsol": 2.32, "RPBE": 1.81}, {"member": "Mg", "r²SCAN": 1.31, "PBEsol": 1.51, "RPBE": 1.16}, {"member": "Al", "r²SCAN": 1.85, "PBEsol": 1.88, "RPBE": 1.62}, {"member": "Si", "r²SCAN": 2.72, "PBEsol": 2.61, "RPBE": 2.38}, {"member": "P", "r²SCAN": 3.19, "PBEsol": 2.92, "RPBE": 2.92}, {"member": "K", "r²SCAN": 3.01, "PBEsol": 3.28, "RPBE": 2.99}, {"member": "Ti", "r²SCAN": 0.54, "PBEsol": 0.55, "RPBE": 0.45}, {"member": "V", "r²SCAN": 1.7, "PBEsol": 2.16, "RPBE": 1.79}, {"member": "Cr"}, {"member": "Mn"}, {"member": "Fe"}, {"member": "Co"}, {"member": "Ni"}, {"member": "Cu", "note": "With no vacancy beside it, the guest slid 1.2 Å off the site.", "r²SCAN": 2.92, "PBEsol": 3.01, "RPBE": 2.5}, {"member": "Zn", "r²SCAN": 2.77, "PBEsol": 2.92, "RPBE": 2.45}, {"member": "Ga", "r²SCAN": 2.99, "PBEsol": 2.96, "RPBE": 2.64}, {"member": "Ge", "r²SCAN": 3.75, "PBEsol": 3.57, "RPBE": 3.18}, {"member": "Y", "r²SCAN": -0.62, "PBEsol": -0.46, "RPBE": -0.58}, {"member": "Zr", "r²SCAN": -0.14, "PBEsol": -0.13, "RPBE": -0.15}, {"member": "Nb", "r²SCAN": 1.41, "PBEsol": 1.3, "RPBE": 1.31}, {"member": "Mo", "r²SCAN": 2.93, "PBEsol": 2.77, "RPBE": 2.73}, {"member": "Ru", "PBEsol": 3.39, "RPBE": 3.12}, {"member": "Rh", "r²SCAN": 2.32, "PBEsol": 2.55, "RPBE": 1.94}, {"member": "Pd", "r²SCAN": 2.32, "PBEsol": 2.5, "RPBE": 1.96}, {"member": "Ag", "r²SCAN": 3.39, "PBEsol": 3.43, "RPBE": 2.98}, {"member": "In", "r²SCAN": 3.36, "PBEsol": 3.4, "RPBE": 3.13}, {"member": "Sn", "r²SCAN": 3.87, "PBEsol": 3.74, "RPBE": 3.41}, {"member": "Sb", "r²SCAN": 4.05, "PBEsol": 3.85, "RPBE": 3.56}, {"member": "La", "r²SCAN": -0.11, "PBEsol": 0.05, "RPBE": -0.22}, {"member": "Ta", "r²SCAN": 1.46, "PBEsol": 1.29, "RPBE": 1.34}, {"member": "W", "r²SCAN": 3.39, "PBEsol": 2.98, "RPBE": 3.07}, {"member": "Re", "r²SCAN": 3.98, "PBEsol": 3.71, "RPBE": 3.71}, {"member": "Ir", "r²SCAN": 2.83, "PBEsol": 3.03, "RPBE": 2.44}, {"member": "Pt", "r²SCAN": 2.38, "PBEsol": 2.64, "RPBE": 2.07}, {"member": "Au", "r²SCAN": 3.18, "PBEsol": 3.25, "RPBE": 2.71}, {"member": "Bi", "r²SCAN": 4.39, "PBEsol": 4.11, "RPBE": 3.82}]}, {"quantity": "the guest's binding to the vacancy, positive where they attract, in eV", "methods_and_checks": ["Plane-wave PAW DFT, on paths that a learned potential proposed, in cells of 100 to 120 atoms that learned potentials quenched. The other methods are single points on them, and PBEsol's and RPBE's are scaled to their own volumes. This sort of host hasn't been checked. In metallic glasses, changes between guests in the main method's mean activation over the host's own atom missed those in measured activation energies of diffusion by 105% of their size. Sites differ, and one guest's barriers in one host scatter by a median 60% of their mean."], "members": [{"member": "Li", "r²SCAN": -1.52, "PBEsol": -1.29, "RPBE": -1.47}, {"member": "Be", "note": "The guest's places with and without the vacancy are 1.1 Å apart, so the difference between two sites might count as binding."}, {"member": "B", "note": "Beside the vacancy the guest led to an arrangement that is lower for the host's own atom too, and that gain would count as binding."}, {"member": "Na", "r²SCAN": -1.48, "PBEsol": -1.22, "RPBE": -1.38}, {"member": "Mg", "r²SCAN": -0.86, "PBEsol": -0.7, "RPBE": -0.85}, {"member": "Al", "note": "Its record lists a doubt.", "r²SCAN": -0.06, "PBEsol": 0.05, "RPBE": -0.14}, {"member": "Si", "r²SCAN": 0.14, "RPBE": 0.03}, {"member": "P", "note": "Beside the vacancy the guest led to an arrangement that is lower for the host's own atom too, and that gain would count as binding."}, {"member": "K", "note": "Its record lists a doubt.", "r²SCAN": -0.77, "PBEsol": -0.49, "RPBE": -0.68}, {"member": "Ti", "r²SCAN": -0.04, "PBEsol": 0.02, "RPBE": -0.04}, {"member": "V", "note": "Its record lists a doubt.", "r²SCAN": -0.36, "PBEsol": 0.1, "RPBE": -0.15}, {"member": "Cr"}, {"member": "Mn"}, {"member": "Fe"}, {"member": "Co"}, {"member": "Ni"}, {"member": "Cu", "note": "The guest's places with and without the vacancy are 2.4 Å apart, so the difference between two sites would count as binding."}, {"member": "Zn", "PBEsol": -0.86, "RPBE": -1.1}, {"member": "Ga", "note": "Beside the vacancy the guest led to an arrangement that is lower for the host's own atom too, and that gain would count as binding."}, {"member": "Ge", "note": "Its record lists a doubt.", "PBEsol": -0.32, "RPBE": -0.73}, {"member": "Y", "r²SCAN": -0.55, "PBEsol": -0.47, "RPBE": -0.52}, {"member": "Zr", "r²SCAN": -0.1, "PBEsol": -0.08, "RPBE": -0.09}, {"member": "Nb", "PBEsol": 0.09, "RPBE": 0.11}, {"member": "Mo", "note": "Its record lists a doubt.", "r²SCAN": -0.27, "PBEsol": -0.02, "RPBE": -0.13}, {"member": "Ru", "note": "Its record lists a doubt.", "r²SCAN": -1.25, "PBEsol": -0.92, "RPBE": -1.18}, {"member": "Rh", "note": "The guest's places with and without the vacancy are 1.4 Å apart, so the difference between two sites might count as binding."}, {"member": "Pd", "note": "Beside the vacancy the guest led to an arrangement that is lower for the host's own atom too, and that gain would count as binding."}, {"member": "Ag", "note": "Its record lists a doubt.", "r²SCAN": -1.46, "PBEsol": -1.25, "RPBE": -1.41}, {"member": "In", "RPBE": -0.64}, {"member": "Sn", "PBEsol": -0.27, "RPBE": -0.6}, {"member": "Sb", "note": "The guest's places with and without the vacancy are 1.3 Å apart, so the difference between two sites might count as binding."}, {"member": "La", "r²SCAN": -0.44, "PBEsol": -0.34, "RPBE": -0.51}, {"member": "Ta", "r²SCAN": 0.3, "PBEsol": 0.26, "RPBE": 0.33}, {"member": "W", "note": "Its record lists a doubt.", "r²SCAN": 0.28, "PBEsol": 0.3, "RPBE": 0.37}, {"member": "Re", "note": "Beside the vacancy the guest led to an arrangement that is lower for the host's own atom too, and that gain would count as binding."}, {"member": "Ir", "note": "The guest's places with and without the vacancy are 1.4 Å apart, so the difference between two sites might count as binding."}, {"member": "Pt", "note": "Its record lists a doubt.", "r²SCAN": -1.72, "PBEsol": -1.45, "RPBE": -1.62}, {"member": "Au", "note": "Its record lists a doubt.", "r²SCAN": -1.64, "PBEsol": -1.33, "RPBE": -1.62}, {"member": "Bi", "note": "The guest's places with and without the vacancy are 1.1 Å apart, so the difference between two sites might count as binding."}]}, {"quantity": "the hop's barrier, in eV", "methods_and_checks": ["Plane-wave PAW DFT, on paths that a learned potential proposed, in cells of 100 to 120 atoms that learned potentials quenched. The other methods are single points on them, and PBEsol's and RPBE's are scaled to their own volumes. This sort of host hasn't been checked. In metallic glasses, changes between guests in the main method's mean activation over the host's own atom missed those in measured activation energies of diffusion by 105% of their size. Sites differ, and one guest's barriers in one host scatter by a median 60% of their mean."], "members": [{"member": "Li", "r²SCAN": 0.18, "PBEsol": 0.2, "RPBE": 0.16}, {"member": "Be", "note": "The guest hardly rests at its start, as its path rises by under 0.05 eV, on the band or in the single points."}, {"member": "B", "note": "Its record lists a doubt.", "r²SCAN": 1.75, "PBEsol": 1.68, "RPBE": 1.8}, {"member": "Na", "r²SCAN": 0.28, "PBEsol": 0.25, "RPBE": 0.25}, {"member": "Mg", "r²SCAN": 0.63, "PBEsol": 0.65, "RPBE": 0.6}, {"member": "Al", "note": "Its record lists a doubt.", "r²SCAN": 0.95, "PBEsol": 0.96, "RPBE": 0.93}, {"member": "Si", "r²SCAN": 1.47, "PBEsol": 1.44, "RPBE": 1.41}, {"member": "P", "note": "Its record lists a doubt.", "r²SCAN": 1.82, "PBEsol": 1.77, "RPBE": 1.58}, {"member": "K", "note": "Its record lists a doubt.", "r²SCAN": 0.11, "PBEsol": 0.1, "RPBE": 0.08}, {"member": "Ti", "r²SCAN": 2.17, "PBEsol": 2.11, "RPBE": 1.89}, {"member": "V", "note": "Its record lists a doubt.", "r²SCAN": 1.72, "PBEsol": 1.9, "RPBE": 1.57}, {"member": "Cr"}, {"member": "Mn"}, {"member": "Fe"}, {"member": "Co"}, {"member": "Ni"}, {"member": "Cu", "note": "The guest hardly rests at its start, as its path rises by under 0.05 eV, on the band or in the single points."}, {"member": "Zn", "PBEsol": 0.1, "RPBE": 0.03}, {"member": "Ga", "note": "Its record lists a doubt.", "r²SCAN": 1.39, "PBEsol": 1.25}, {"member": "Ge", "note": "Its record lists a doubt.", "r²SCAN": 1.11, "RPBE": 0.96}, {"member": "Y", "r²SCAN": 1.94, "PBEsol": 1.88, "RPBE": 1.81}, {"member": "Zr", "r²SCAN": 2.69, "PBEsol": 2.59, "RPBE": 2.41}, {"member": "Nb", "r²SCAN": 2.76, "PBEsol": 2.79, "RPBE": 2.53}, {"member": "Mo", "note": "Its record lists a doubt.", "r²SCAN": 2.07, "PBEsol": 2.34, "RPBE": 1.93}, {"member": "Ru", "note": "Its record lists a doubt.", "r²SCAN": 0.96, "PBEsol": 1.22, "RPBE": 0.9}, {"member": "Rh", "note": "Its record lists a doubt.", "r²SCAN": 0.39, "PBEsol": 0.39, "RPBE": 0.25}, {"member": "Pd", "note": "Its record lists a doubt.", "r²SCAN": 1.78, "PBEsol": 1.68, "RPBE": 1.57}, {"member": "Ag", "note": "Its record lists a doubt.", "r²SCAN": 0.26, "PBEsol": 0.32, "RPBE": 0.31}, {"member": "In", "r²SCAN": 0.83, "PBEsol": 0.79, "RPBE": 0.72}, {"member": "Sn", "r²SCAN": 1.29, "PBEsol": 1.23}, {"member": "Sb", "note": "Its record lists a doubt.", "r²SCAN": 2.34, "PBEsol": 2.29, "RPBE": 1.99}, {"member": "La", "r²SCAN": 1.44, "PBEsol": 1.44, "RPBE": 1.41}, {"member": "Hf", "r²SCAN": 2.84, "PBEsol": 2.73, "RPBE": 2.54}, {"member": "Ta", "r²SCAN": 3.13, "PBEsol": 3.09, "RPBE": 2.86}, {"member": "W", "note": "Its record lists a doubt.", "r²SCAN": 2.48, "PBEsol": 2.72, "RPBE": 2.38}, {"member": "Re", "note": "Its record lists a doubt.", "r²SCAN": 2.95, "PBEsol": 2.94, "RPBE": 2.65}, {"member": "Ir", "note": "Its record lists a doubt.", "r²SCAN": 0.98, "PBEsol": 1.14, "RPBE": 0.79}, {"member": "Pt", "note": "Its record lists a doubt.", "r²SCAN": 1.36, "PBEsol": 0.99, "RPBE": 1.38}, {"member": "Au", "note": "Its record lists a doubt.", "r²SCAN": 0.46, "PBEsol": 0.47, "RPBE": 0.44}, {"member": "Bi", "note": "Its record lists a doubt.", "r²SCAN": 1.56, "PBEsol": 1.42, "RPBE": 1.39}]}, {"quantity": "the energy of forming the vacancy beside the guest and making the hop, over that for the host's own atom, in eV", "methods_and_checks": ["Plane-wave PAW DFT, on paths that a learned potential proposed, in cells of 100 to 120 atoms that learned potentials quenched. The other methods are single points on them, and PBEsol's and RPBE's are scaled to their own volumes. This sort of host hasn't been checked. In metallic glasses, changes between guests in the main method's mean activation over the host's own atom missed those in measured activation energies of diffusion by 105% of their size. Sites differ, and one guest's barriers in one host scatter by a median 60% of their mean."], "members": [{"member": "Li", "r²SCAN": -1.15, "PBEsol": -1.24, "RPBE": -0.91}, {"member": "Be", "note": "The guest hardly rests at its start, as its path rises by under 0.05 eV, on the band or in the single points."}, {"member": "B", "note": "Beside the vacancy the guest led to an arrangement that is lower for the host's own atom too, and that gain would count as binding."}, {"member": "Na", "r²SCAN": -1.08, "RPBE": -0.91}, {"member": "Mg", "r²SCAN": -1.35, "PBEsol": -1.38, "RPBE": -1.08}, {"member": "Al", "note": "Its record lists a doubt.", "r²SCAN": -1.83, "PBEsol": -1.81, "RPBE": -1.47}, {"member": "Si", "r²SCAN": -1.51, "PBEsol": -1.7, "RPBE": -1.16}, {"member": "P", "note": "Beside the vacancy the guest led to an arrangement that is lower for the host's own atom too, and that gain would count as binding."}, {"member": "K", "note": "Its record lists a doubt.", "r²SCAN": -1.96, "PBEsol": -2.14, "RPBE": -1.79}, {"member": "Ti", "r²SCAN": -0.64, "PBEsol": -0.64, "RPBE": -0.61}, {"member": "V", "note": "Its record lists a doubt.", "r²SCAN": -0.77, "PBEsol": -0.93, "RPBE": -0.82}, {"member": "Cr"}, {"member": "Mn"}, {"member": "Fe"}, {"member": "Co"}, {"member": "Ni"}, {"member": "Cu", "note": "The guest hardly rests at its start, as its path rises by under 0.05 eV, on the band or in the single points."}, {"member": "Zn", "r²SCAN": -1.72, "PBEsol": -1.76, "RPBE": -1.41}, {"member": "Ga", "note": "Beside the vacancy the guest led to an arrangement that is lower for the host's own atom too, and that gain would count as binding."}, {"member": "Ge", "note": "Its record lists a doubt.", "r²SCAN": -1.2, "PBEsol": -1.35, "RPBE": -0.85}, {"member": "Y", "r²SCAN": -0.35, "PBEsol": -0.38, "RPBE": -0.21}, {"member": "Zr", "r²SCAN": -0.05, "PBEsol": -0.06, "RPBE": -0.04}, {"member": "Nb", "r²SCAN": -0.15, "PBEsol": -0.03, "RPBE": -0.12}, {"member": "Mo", "note": "Its record lists a doubt.", "r²SCAN": -0.51, "PBEsol": -0.36, "RPBE": -0.48}, {"member": "Ru", "note": "Its record lists a doubt.", "r²SCAN": -0.63, "PBEsol": -0.59, "RPBE": -0.47}, {"member": "Rh", "note": "The guest's places with and without the vacancy are 1.4 Å apart, so the difference between two sites might count as binding."}, {"member": "Pd", "note": "Beside the vacancy the guest led to an arrangement that is lower for the host's own atom too, and that gain would count as binding."}, {"member": "Ag", "note": "Its record lists a doubt.", "r²SCAN": -1.12, "PBEsol": -1.16, "RPBE": -0.82}, {"member": "In", "r²SCAN": -1.48, "PBEsol": -1.52, "RPBE": -1.18}, {"member": "Sn", "r²SCAN": -1.13, "PBEsol": -1.23, "RPBE": -0.88}, {"member": "Sb", "note": "The guest's places with and without the vacancy are 1.3 Å apart, so the difference between two sites might count as binding."}, {"member": "La", "r²SCAN": -0.97, "PBEsol": -0.94, "RPBE": -0.62}, {"member": "Ta", "r²SCAN": -0.01, "PBEsol": 0.1, "RPBE": -0.01}, {"member": "W", "note": "Its record lists a doubt.", "r²SCAN": -0.64, "PBEsol": -0.3}, {"member": "Re", "note": "Beside the vacancy the guest led to an arrangement that is lower for the host's own atom too, and that gain would count as binding."}, {"member": "Ir", "note": "The guest's places with and without the vacancy are 1.4 Å apart, so the difference between two sites might count as binding."}, {"member": "Pt", "note": "Its record lists a doubt.", "r²SCAN": 0.24, "PBEsol": -0.29, "RPBE": 0.47}, {"member": "Au", "note": "Its record lists a doubt.", "r²SCAN": -0.75, "PBEsol": -0.92, "RPBE": -0.49}, {"member": "Bi", "note": "The guest's places with and without the vacancy are 1.1 Å apart, so the difference between two sites might count as binding."}]}]}